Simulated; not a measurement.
{"film": "amorphous In–Zn oxide (In:Zn = 1:1)", "defect": "one added H", "method": "Plane-wave PAW DFT in VASP 6.6.1, with the potentials In_d, Ga_d_GW, Zn, O and H, at 450 eV, in a periodic amorphous cell of about 72 metal atoms, made self-consistent at the one k-point (¼, ¼, ¼). Each run begins with a rough one in PBEsol, which in a charged cell gives a BRMIX warning, as it starts from neutral atoms. Every run is a single point at a structure that r²SCAN relaxed in our DFT code, in a cell that a learned potential had quenched. A defect's structure is a minimum from a search about one site. It needn't be the lowest there, nor its charge the stable one. The cell has one defect for about 100 O, and a uniform background cancels any charge. Its O are matched to the perfect film's by the least movement, which also names any vacant site, and a distance from the defect is from the nearest of that site and its H. r²SCAN and LAK are meta-GGAs, and HSE06 is a screened hybrid. A quadrupole coupling, as NMR sees it, is C_Q = eQV_zz/h, where V_zz is the largest principal value in size of the electric field gradient at the nucleus, with the atoms at rest and no spin. η is that tensor's asymmetry, from 0 to 1, and near 1 the sign of C_Q means little. Q is 2.85783 for ²H, −25.58 for ¹⁷O, 772 for ¹¹⁵In, 107 for ⁷¹Ga and 122 for ⁶⁷Zn, in mb (Pyykkö, Mol. Phys. 116, 1328, 2018), the last good to 8%. The cores are frozen, so their polarisation is left out. The atoms described are any H, any hydroxyl's O, the nearest metal to any H on metal and, where electrons are trapped, the nearby metal or pair of metals whose spheres gain most s electrons in r²SCAN. Beside an H, those must also match the metals that hold the electrons in our DFT code. If that leaves no O or no metal, the most changed one is added, which is that within 4 Å whose 1s level the defect moves most, up or down. In, Ga and Zn count as bonded to O within 2.65, 2.35 and 2.5 Å, and to H within 2.45, 2.2 and 2.25, and H to O within 1.3.", "film's_making": "The film is modelled by 7 cubic, periodic and stoichiometric cells of 162 atoms, with no surface and no hydrogen of their own. A learned potential cooled each from a melt, at 10 K/ps from 1,900 to 700 K, at no pressure. 5 more of this film's cells were dropped for beginning to crystallise. r²SCAN relaxed the cells to zero pressure, though a cube keeps a shear stress of about 1 GPa, and aged them: it put a vacancy (neutral, and +2) or a proton at each O, or a hydride beside each metal atom, relaxed, undid that and relaxed again, and kept any form that was over 0.04 eV lower with no O–O or metal–metal bond. A wider search can still find lower ones. A sputtered or ALD film isn't made so, and its structure may differ.", "known_errors": "Against PySCF's r²SCAN with all electrons in 11 small molecules, the gradients at In, Ga and Zn were on average 10 to 12% too small with the usual potentials, and 2 to 4% with semicore ones, which free the next s and p shells. With either they were about 4% too small at O, and 3% too large at H. In four cells of amorphous InGaZnO₄, semicore potentials raised In's by 10%, Ga's by 9% and Zn's by 4%. No value here is corrected for that. In five defects' cells with the usual potentials, a cutoff of 600 eV or four k-points moved an element's in r²SCAN by under 1% on average. No larger cell was tried, and no second code has repeated a film.", "lab_check": "Against seven measured couplings of Zn, Ga and O in crystalline oxides and hydroxides, r²SCAN's median miss was 20%, which misses our bar of 15%, LAK's 20% and HSE06's 18%. r²SCAN's were 20 to 26% too small at three Ga, 43% at the one Zn, and up to 17% too large at three O. With semicore potentials, which we tried afterwards, its median miss was 18%. We found none at In or H, or in a film.", "series": "Quadrupole couplings: added H atoms in amorphous In–Zn oxide (In:Zn = 1:1)", "cell": {"name": "cell 3, site 139", "atoms_with_no_defect": "In36 Zn36 O90", "side_Å": 12.68, "film's_density_g/cm³": 6.32}, "charge": "−1", "hydrogen_is": "H on metal", "atoms_within_4_Å_of_the_defect_or_described_below,_by_their_numbers_in_this_cell,_xyz_in_Å": "H 162: 0.00 0.00 0.00; In 0: 1.48 0.96 -0.52; Zn 37: -1.07 -1.56 0.38; O 134: -0.83 -0.75 2.15; In 31: -1.36 1.09 -1.81; O 136: -1.74 -1.01 -1.53; O 129: -0.17 2.42 -0.80; O 146: 2.36 -0.41 1.07; O 139: 0.45 -2.57 -0.32; O 88: 0.52 0.54 -2.65; In 35: 0.27 -1.61 -2.27; Zn 39: 1.05 -0.54 2.54; Zn 44: -2.13 0.68 1.89; O 151: 2.30 -1.03 -1.68; In 2: 2.58 -2.35 -0.12; O 112: -1.50 2.50 2.06; Zn 58: -1.59 3.39 0.31; O 117: -2.97 2.14 -0.88; O 92: 2.05 2.72 1.82; O 95: -2.23 -2.96 1.10; O 144: 2.80 2.56 -0.88; O 141: -3.76 -0.04 1.15", "about_this_form": ["This form came from a search for H on metal, which usually isn't the lowest at this charge: in r²SCAN a hydroxyl beside a metal–metal bond is often lower."], "nuclei": [{"nucleus": "²H of atom 162", "is": "an H on metal", "neighbours_(and_how_many_O_each_metal_has)": "In at 1.84 Å (5 O), Zn at 1.93 Å (4 O); nearest O at 2.42 and 2.53 Å", "C_Q_MHz": {"r²SCAN": 0.052, "LAK": 0.055, "HSE06": 0.055}, "η": {"r²SCAN": 0.12, "LAK": 0.12, "HSE06": 0.1}}, {"nucleus": "¹⁷O of atom 129", "is": "the most changed O within 4 Å", "neighbours_(and_how_many_O_each_metal_has)": "Zn at 2.04 Å (5 O), In at 2.06 Å (5 O), Zn at 2.15 Å (5 O), In at 2.21 Å (5 O)", "from_the_defect_Å": 2.55, "in_the_perfect_film": "In at 2.07 Å (5 O), In at 2.09 Å (5 O), Zn at 2.27 Å (5 O)", "moved_from_there_Å": 1.67, "in_the_perfect_film_in_r²SCAN": {"C_Q_MHz": -3.65, "η": 0.99}, "C_Q_MHz": {"r²SCAN": 2.34, "LAK": -2.22, "HSE06": 2.55}, "η": {"r²SCAN": 0.97, "LAK": 0.94, "HSE06": 0.9}}, {"nucleus": "¹¹⁵In of atom 0", "is": "the nearest metal to an H on metal", "neighbours": "O at 2.10, 2.21, 2.28, 2.37 and 2.45 Å; H at 1.84 Å; nearest metal In at 3.12 Å", "from_the_defect_Å": 1.84, "in_the_perfect_film": "O at 2.07, 2.10, 2.14, 2.29 and 2.32 Å; nearest metal In at 3.23 Å", "moved_from_there_Å": 0.26, "in_the_perfect_film_in_r²SCAN": {"C_Q_MHz": 184, "η": 0.46}, "C_Q_MHz": {"r²SCAN": -324, "LAK": -326, "HSE06": -342}, "η": {"r²SCAN": 0.97, "LAK": 0.96, "HSE06": 0.97}}], "other_atoms_within_4_Å": {"columns": "the atom (and its neighbours), its distance from the defect in Å, C_Q in MHz in the perfect film in r²SCAN, the same here in r²SCAN, LAK and HSE06, and η here in r²SCAN", "rows": ["Zn 37 (4 O and 1 H, was 4 O) 1.93 15.4 15.1 15.6 16.0 0.59", "O 134 (Zn4) 2.42 2.59 2.63 2.48 2.72 0.52", "In 31 (5 O) 2.51 286 118 117 123 0.23", "O 136 (In3Zn) 2.53 1.24 1.16 1.07 1.34 0.48", "O 146 (In3Zn) 2.62 3.10 2.43 2.27 2.52 0.77", "O 139 (In3Zn) 2.63 -1.88 -1.92 -1.84 -1.98 0.27", "O 88 (In4) 2.75 -1.95 -2.24 -2.09 -2.38 0.41", "In 35 (6 O) 2.80 155 159 155 167 0.75", "Zn 39 (4 O) 2.80 11.1 11.2 11.5 11.5 0.58", "Zn 44 (4 O, was 5 O) 2.93 19.1 18.4 18.9 18.8 0.63", "O 151 (In4) 3.03 1.77 2.41 2.19 2.56 0.89", "In 2 (5 O) 3.50 -285 -272 -269 -288 0.88", "O 112 (InZn3) 3.57 -2.02 -2.35 -2.23 -2.51 0.38", "Zn 58 (5 O, was 4 O) 3.75 -12.5 -13.8 -14.2 -14.2 0.46", "O 117 (InZn3) 3.76 -2.04 -1.58 -1.53 -1.61 0.62", "O 92 (In2Zn) 3.86 3.91 3.69 3.37 3.93 0.54", "O 95 (InZn3) 3.87 -1.49 -1.40 -1.33 -1.53 0.55", "O 144 (In3Zn) 3.89 -1.92 -1.71 -1.68 -1.76 0.67", "O 141 (In2Zn2) 3.93 -1.77 -1.56 -1.46 -1.61 0.69"]}, "run_times": ["r²SCAN ground state, with core levels and field gradients, in VASP, 2 runs (162 to 163 atoms): 562 to 647 s each on 16 vCPUs (AMD EPYC, Intel Xeon).", "LAK ground state, with core levels and field gradients, in VASP (163 atoms): 856 s on 16 vCPUs (Intel Xeon).", "HSE06 ground state, with core levels and field gradients, in VASP (163 atoms): 2,053 s on 16 vCPUs (Intel Xeon)."]}